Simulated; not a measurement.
{"formula": "Fe2PdAu", "space_group": "P4/mmm", "property": "optical response and colour of a metal", "method": {"name": "r²SCAN", "program": "dft", "known_error": "In our tests on 21 metals, its reflectance near 633 nm missed the measured one by 4 percentage points in the median, but by 19 to 28 in copper, TiN and AuAl₂, and in an earlier test by 38 in VN."}, "notes": ["The spectrum is that of independent particles, without local fields or spin–orbit coupling. The free electrons' damping isn't calculated, but taken as 0.1 eV. The transitions between bands are smeared by 0.1 eV, and their lifetimes, which would smooth peaks and dips, are left out.", "A reflectance is a flat surface's at normal incidence, and the colour is that of its mirror reflection in daylight. They and ε are means over polarisations. The film is free-standing and has that mean ε, and the sunlight is AM1.5G. The sphere is far smaller than the wavelength, and a value for a range is a mean over photon energy.", "r²SCAN puts the filled d bands of Au too high, so any transitions from them begin too low, in a true metal by some tenths of an eV. These are the figures of the magnetic order that is given, and can change much with that order. The plasma energy and colour can be far off if the moments are false.", "The lowest plasmon is taken as the first energy at which ε₁ rises through zero with an ε₂ under 2, or under 5 if that zero is sharp.", "The remaining notes are on the crystal's structure and ground state.", "r²SCAN puts the magnetic metals Cr, Fe and Co too low in energy beside many of their compounds, so one that has been made can seem unstable, most of all where that element is among its competing phases.", "r²SCAN can give a metal moments that are too large, or that the real one lacks, and can choose the wrong order."], "structure": {"cell": {"a": 3.831, "c": 3.898}, "sites": [["Fe", "2e", 0, 0.5, 0.5], ["Pd", "1a", 0, 0, 0], ["Au", "1c", 0.5, 0.5, 0]], "relaxed_in": "r²SCAN", "starting_structure": "a calculated one from the Alexandria database"}, "values": {"unscreened_plasma_energy_of_free_electrons_eV": 5.96, "polarisation_of_plasmon_and_onset": "none, as they are those of the mean ε", "lowest_plasmon_eV": null, "interband_onset_eV": null, "reflectance_percent": {"450 nm": 51, "550 nm": 60, "633 nm": 66, "650 nm": 66}, "permittivity_at_633_nm": {"ε1": -11, "ε2": 18}, "interband_ε2": {"0.5 eV": 81, "0.75 eV": 43, "1 eV": 39, "1.25 eV": 30, "1.5 eV": 25, "2 eV": 16, "3 eV": 11, "5 eV": 5.8}, "plasmonic_quality_−ε1/ε2_at_633_nm": 0.63, "colour_CIELAB": {"L*": 82, "a*": 2, "b*": 9, "C*": 9}, "sunlight_absorbed_by_an_opaque_piece_percent": 33, "daylight_through_a_10_nm_film_percent": 29, "width_of_hyperbolic_range_eV": 0.0, "absorption_of_a_small_sphere_in_water_um2_per_um3": {"400 to 700 nm": 20, "700 to 1350 nm": 4.2}, "mean_interband_ε2_from_800_to_2500_nm": 41}, "ground_state": {"method": "r²SCAN", "program": "dft", "energy_above_hull_meV_per_atom": 51, "magnetic_order": "ferromagnetic"}, "notes_on_the_results": {"notes": ["The free electrons' plasma energy is 5.96 eV (5.9 across c and 6.0 along c). The mean ε₁ first rises through zero at 9.82 eV, but with an ε₂ of 2.4 that is too damped to count as a plasmon. With such a loss a zero counts only if its width is under a fifth of its energy, and this one's width is 9.09 eV. The mean ε has no plasmon up to 24 eV.", "The mean ε₂ of the transitions between bands is already over 1 at 0.3 eV, the lowest energy that is looked at, so no onset is given.", "At 633 nm, depending on the polarisation, it reflects 68% across c and 60% along c, a contrast of 8 points.", "The absorption of a small sphere of it in water has no strong, clear peak between 0.5 and 5 eV, but rises to 90 μm² per μm³ by 5 eV. The sphere's plasmon needs ε₁ near −3.5 and a small ε₂.", "From 3.10 eV to 3.99 eV, ε₁ is negative for one polarisation and positive for another, and that is the widest of several such stretches. But to count as hyperbolic it has to be larger in size than ε₂ in both, and no such range is 0.05 eV wide. Within that stretch it comes nearest at 3.65 eV, where ε is −2.8 + 11i across c and 2.7 + 11i along c."]}, "run_times": {"this_property": ["r²SCAN single point with independent-particle optics (4 atoms, 3,456 k-points, 74 bands, k·p interpolation between the k-points, spin-polarised): 3.2 min on 4 vCPUs (Intel Xeon)."]}}